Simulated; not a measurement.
{"formula": "Mn2SiO4", "space_group": "Pnma", "property": "sound speeds, the Debye temperature, and rough estimates of the thermal conductivity", "method": {"name": "Christoffel's equation for sound, starting from the crystal as relaxed in LAK", "program": "VASP 6.6.1", "run_in": "LAK", "by_quantity": ["Debye temperature, longitudinal speed of sound, transverse speed of sound: LAK, from the elastic constants"], "in_general": "The elastic constants, from strained cells in the ground state's own method, give the speeds and the Debye temperature. Cahill's model gives the conductivity of a glass, and Slack's formula a rough one for the crystal, with no scattering calculated and the anharmonicity guessed from Poisson's ratio. In our test on 51 measured crystals, with r²SCAN's elastic constants, Slack's was typically off by a factor of 2.6, either way. The ground state's own program gives the stresses. Our own scripts fit the elastic constants to them, and apply the published formulas."}, "structure": {"cell": {"a": 10.637, "b": 6.286, "c": 4.916}, "sites": [["Mn", "4a", 0, 0, 0], ["Mn", "4c", 0.2182, 0.25, 0.4871], ["Si", "4c", 0.4029, 0.25, 0.9272], ["O", "4c", 0.0457, 0.25, 0.7101], ["O", "4c", 0.4058, 0.25, 0.2565], ["O", "8d", 0.1638, 0.5419, 0.2872]], "relaxed_in": "LAK", "starting_structure": "a measured one from the Crystallography Open Database"}, "values": {"longitudinal_sound_speed_of_a_polycrystal_in_km/s": 7.0, "shear_sound_speed_of_a_polycrystal_in_km/s": 3.59, "Debye_mean_of_the_sound_speeds_in_km/s": 3.99, "highest_sound_speed_in_any_direction_in_km/s": 7.91, "lowest_sound_speed_in_any_direction_in_km/s": 3.22, "acoustic_impedance_of_a_polycrystal_in_MRayl": 28.6, "Debye_temperature_from_the_elastic_constants_in_K": 523, "least_lattice_thermal_conductivity_at_300_K_by_Cahill's_model_in_W/(m_K)": 1.23, "lattice_thermal_conductivity_at_300_K_by_Slack's_formula_in_W/(m_K)": 2.8}, "notes_on_the_results": {"notes": ["Sound, from the elastic constants by VASP's LAK: in a polycrystal 7.00 km/s lengthwise and 3.59 in shear, from a bulk modulus of 130 GPa, a shear modulus of 52.5 GPa and a density of 4.08 g/cm³. Its acoustic impedance is 28.6 MRayl.", "The three waves' speeds in km/s are 6.43, 3.57 and 3.22 along a; 7.28, 3.52 and 3.22 along b; 7.91, 3.57 and 3.52 along c. Over all directions they range from 3.22 to 7.91.", "Debye temperature: 523 K, from a mean speed of 3.99 km/s, which is over the single crystal's directions and weights the slowest waves most.", "Cahill's model gives 1.23 W/(m K) at 300 K for the conductivity that its lattice would have as a glass, which is roughly the least that it could have.", "Slack's formula gives 2.8 W/(m K) at 300 K, for 28 atoms in the primitive cell and a Grüneisen parameter of 1.92, which is only guessed from Poisson's ratio, 0.32. No scattering of phonons was calculated."]}, "run_times": {"this_calculation": ["The learned potential PET-OMat, finite-difference Hessian to precondition DFT's relaxation, 7 runs (28 atoms): 10 to 12 s each on 4 vCPUs (Intel Xeon), summing to 79 s.", "VASP, LAK relaxation in a fixed cell for the elastic constants, 7 runs (28 atoms, 60 k-points, spin-polarised): from 12 min (3 steps) to 31 min (5 steps) on 32 vCPUs, summing to 2.8 h.", "Together these used 88 vCPU-hours."]}}